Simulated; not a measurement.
{"formula": "CaFeRuSi2", "space_group": "I-4m2", "property": "magnetocrystalline anisotropy and orbital moments", "method": {"name": "r²SCAN with spin–orbit coupling, in the projected form, by second variation, summed by tetrahedra", "program": "dft", "known_error": "On 20 ferromagnetic metals in our tests, given their measured structures and orders, it had the measured easy direction for 16 and the anisotropy constant within a factor of two for 10, but another order can reverse its sign. r²SCAN has no unique form for spins that can tilt. On 60 random magnets with small cells, in the DFT code but with smearing, older PAW data and coarser k-meshes, the spin–orbit part in its multicollinear form, which we trust less, differed from the projected form's by a median of 21%, and had the other sign for 6. In the projected form, second variation came within 10% of self-consistent runs for 56 of the 58 of those that had both."}, "notes": ["These values belong to the calculated collinear order, which may well not be the real one, and another order would have others.", "The anisotropy field is 2K/M, the magnetic hardness is √(K/μ₀M²), and the bound on the energy product is for a coercivity as large as that field.", "The anisotropy is for 0 K, and includes the dipolar energy. We haven't tested the orbital moments against measurements.", "The remaining notes are on the crystal's structure and ground state.", "r²SCAN puts the magnetic metals Cr, Fe and Co too low in energy beside many of their compounds, so one that has been made can seem unstable, most of all where that element is among its competing phases.", "r²SCAN can give a metal moments that are too large, or that the real one lacks, and can choose the wrong order."], "values": {"anisotropy_constant_MJ_per_m3": 0.48, "anisotropy_energy_meV_per_magnetic_atom": 0.24, "easy_axis": "c", "direction_is_clear_of_the_k_point_error": true, "anisotropy_field_T": 3.7, "magnetic_hardness_parameter": 2.36, "bound_on_the_energy_product_kJ_per_m3": 21, "spin_magnetisation_T": 0.33, "orbital_moments_μB": {"spins along c": {"Fe": 0.054, "Ru": -0.003}, "spins along a": {"Fe": 0.066, "Ru": 0.014}}}, "structure": {"cell": {"a": 3.957, "c": 10.382}, "sites": [["Ca", "2a", 0, 0, 0], ["Fe", "2c", 0, 0.5, 0.25], ["Ru", "2d", 0, 0.5, 0.75], ["Si", "4e", 0, 0, 0.3777]], "relaxed_in": "r²SCAN", "starting_structure": "a calculated one from the Alexandria database"}, "ground_state": {"method": "r²SCAN", "program": "dft", "energy_above_hull_meV_per_atom": 26, "magnetic_order": "ferromagnetic"}, "notes_on_the_results": {"notes": ["Spin–orbit coupling is added to the collinear state by second variation. In r²SCAN the spin moments within atomic spheres are Fe 2.35, Ru 0.11, Si −0.06 μB.", "The easy axis is c. Spins at right angles to it, along a, cost 0.242 meV per magnetic atom more, so K = 0.48 MJ/m³, to within about 0.04 from the k-points and how they are summed.", "In meV per magnetic atom, the energy along a less that along c is made of +0.247 from spin–orbit coupling in second variation with smearing, +0.008 from removing the smearing and −0.013 from the dipolar fields between the atoms (without a sample's shape). Half the change in each element's spin–orbit energy is Ca +0.000, Fe +0.222, Ru +0.017, Si +0.000. That splits what two elements cause together equally between them, and would add up to the first part if second order were exact.", "Orbital moments are means over a site's atoms, projected on orthogonalised (Löwdin) atomic orbitals, in second variation, and positive where parallel to the atom's spin.", "The dipolar part is summed over the spin density of the run without spin–orbit coupling. It leaves out each atom's field on itself, taking an atom to be all the points that lie nearest to it.", "In its projected form, r²SCAN sees the spin density only along the direction that is being tested, so a tilt of the spins away from that direction has no exchange field.", "The finest k-mesh has 4,096 points. The directions' energies are summed on it by tetrahedra, which have no smearing but converge more slowly with the k-mesh. The density, the spin and orbital moments and the elements' shares have a Gaussian smearing of 0.1 eV. The PAW data and the cutoff, of 561 eV, are the defaults of the DFT code."]}, "run_times": {"this_property": ["r²SCAN single point (5 atoms, 512 k-points, spin-polarised): 17 s on 4 vCPUs (Intel Xeon).", "NumPy and SciPy, dipolar sum over the spin density: 2 s on 4 vCPUs (Intel Xeon).", "r²SCAN single point with force-theorem magnetic anisotropy, continued from the converged state, 2 runs (5 atoms, 512 k-points, spin-polarised): 37 s and 2.0 min (4,096-point k-mesh for the non-self-consistent bands) on 4 vCPUs (Intel Xeon).", "Together these used 12 vCPU-minutes."]}}